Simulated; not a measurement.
{"formula": "SrGaSbO5", "space_group": "C2/c", "property": "lattice thermal conductivity", "of": {"temperature_K": 600}, "method": {"name": "the phonons' Boltzmann equation by relaxation times, with three-phonon and isotope scattering, and wave-like tunnelling between branches, on forces from r²SCAN", "program": "The DFT code and phono3py 4.13, with our own scripts for the force constants", "known_error": "In our tests near 300 K, some in PBEsol, crystals that were too anharmonic for this method or had imaginary modes came out at 0.3 to 4 times the measured value."}, "notes": ["The crystal is taken as perfectly ordered, and any mixing of its elements on one kind of site, as in a solid solution, would usually lower the conductivity, and greatly if their masses differ widely.", "Wavevectors q are in the reciprocal axes of the conventional cell.", "The values leave out spin–orbit coupling.", "The remaining notes are on the crystal's structure and ground state.", "The gap in r²SCAN is typically 20 to 30% too narrow, by our tests."], "caution": "Some of these results are doubtful; see the notes after them.", "structure": {"cell": {"a": 6.868, "b": 9.275, "c": 7.376, "beta": 113.97}, "sites": [["Sr", "4e", 0, 0.3346, 0.25], ["Ga", "4e", 0, 0.6893, 0.25], ["Sb", "4a", 0, 0, 0], ["O", "4e", 0, 0.0699, 0.25], ["O", "8f", 0.0993, 0.1987, 0.5994], ["O", "8f", 0.1979, 0.4389, 0.9188]], "relaxed_in": "r²SCAN", "starting_structure": "a calculated one from the Alexandria database"}, "values": {"conductivity_W_per_m_K": null}, "ground_state": {"method": "r²SCAN", "program": "dft", "energy_above_hull_meV_per_atom": 0, "magnetic_order": "none"}, "notes_on_the_results": {"notes": ["The conductivity isn't settled, since the fitted force constants give imaginary phonons, among them a long sound wave of 5i cm⁻¹ at q = (0, 1/6, 0) (in the Brillouin zone of C2/c), moving the atoms mostly along c, with 31% of its kinetic energy on Sb, 30% on Sr, 21% on O and 18% on Ga, which may be the fit's error or a real instability.", "With the imaginary modes simply left out, phono3py gives 3.2 W/(m K) at 600 K, as a mean over directions, with principal values from 2.6 to 4.4. That is by relaxation times and tunnelling, and without four-phonon scattering. It may be far off, and counts as no value. In our test in DFT, five real crystals with modes of up to 110i cm⁻¹ came out at 0.3 to 1.9 times their measured conductivities.", "A separate calculation of its harmonic spectrum, by frozen waves, found no imaginary mode at its own wavevectors."]}, "run_times": {"this_property": ["Drawing of randomly displaced supercells: 2 s on 4 vCPUs (AMD EPYC).", "r²SCAN single point, 72 runs: from 6 s (48 atoms, 12 k-points) to 36 s (80 atoms, 2×2×2 k-mesh) on 16 vCPUs, summing to 14 min.", "r²SCAN single point, 18 runs: from 15 s (48 atoms, 4 k-points) to 25 s (64 atoms, 4 k-points) on 4 vCPUs (AMD EPYC), summing to 6.4 min.", "r²SCAN DFPT permittivity and Born charges with their ground state (16 atoms, 45 k-points, further k-points of its own for the field's response): 19 s on 16 vCPUs (AMD EPYC).", "phono3py, harmonic phonons, after a fit of force constants to given forces (16 atoms, 490 q-points): 98 s on 16 vCPUs (AMD EPYC).", "phono3py, phonon Boltzmann transport by relaxation times with three-phonon scattering, after a fit of force constants to given forces (16 atoms, 490 q-points): 4.6 min on 16 vCPUs (AMD EPYC).", "Together these used 6.0 vCPU-hours."]}}